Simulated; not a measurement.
{"formula": "CrFeRuSi", "space_group": "F-43m", "property": "magnetic ground state among collinear orders", "method": {"name": "r²SCAN", "program": "dft", "known_error": "On insulators without a U in our tests, it told rightly whether a magnet has a net moment or is an antiferromagnet in 124 of 135, missed measured ordered moments by 0.4 μB on average, and gave an order to 9 of 22 that really have none. Its competing phases and elements may have used any of our builds. Put on one zero, their energies agreed within 0.13 meV per atom in nine of ten, but about one magnetic run in fifty ended in another state."}, "notes": ["The moments are spins alone, and a site's is that within a sphere whose radius is about 0.4 of its atom's shortest bond.", "r²SCAN puts the magnetic metals Cr, Fe and Co too low in energy beside many of their compounds, so one that has been made can seem unstable, most of all where that element is among its competing phases.", "In an intermetallic compound, boride, carbide or silicide of a transition metal, the gap in r²SCAN can be too wide as well as too narrow."], "caution": "Some of these results are doubtful; see the notes after them.", "structure": {"cell": {"a": 5.739}, "sites": [["Cr", "4a", 0, 0, 0], ["Fe", "4c", 0.25, 0.25, 0.25], ["Ru", "4d", 0.75, 0.75, 0.75], ["Si", "4b", 0.5, 0.5, 0.5]], "relaxed_in": "r²SCAN", "starting_structure": "a calculated one from the Open Quantum Materials Database"}, "values": {"magnetic_order": "antiferromagnetic", "kind_of_order_is_decided_in_this_method": true, "net_moment_μB_per_formula_unit": 0.0, "site_moments_μB": {"Cr": [2.06, -2.06], "Fe": [0.5, -0.5], "Ru": [0.05, -0.05]}, "list_of_orders": [{"order": "the ground state's order (spins opposed in half of the Cr–Cr pairs at 4.06 Å and all at 5.74 Å)", "energy_meV_per_magnetic_atom": -34}, {"order": "spins opposed in 2/3 of the Cr–Cr pairs at 4.06 Å and 1/3 at 5.74 Å", "energy_meV_per_magnetic_atom": -32}, {"order": "spins opposed in 2/3 of the Cr–Cr pairs at 4.06 Å and none at 5.74 Å", "energy_meV_per_magnetic_atom": -30}, {"order": "parallel spins", "energy_meV_per_magnetic_atom": 0}]}, "ground_state": {"method": "r²SCAN", "program": "dft", "energy_above_hull_meV_per_atom": 99}, "notes_on_the_results": {"notes": ["By their coarse meshes of k-points, the list's energies can be several meV off.", "Spins are opposed in 1/4 of the Cr–Fe pairs at 2.48 Å.", "This is the lowest state found from ten collinear starts. The list's distances and energies, per Cr or Fe atom, are from rougher runs with fewer k-points, on the structure relaxed from parallel spins. With the two compared states relaxed and with the full k-points, this state lies 35 meV per Cr or Fe atom below parallel spins. The list leaves out the state without moments, which lies at +513."]}}